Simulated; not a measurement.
{"formula": "Eu3Co2In15", "space_group": "P4/mbm", "property": "Bader charges", "method": {"name": "r²SCAN, with Bader's analysis of the density", "program": "our DFT code", "known_error": "In our tests on over 100 crystals, our DFT code's and VASP's mean charges of an element differed by 0.01 e in the median, and by about 0.3 e at most, in perchlorates, where our DFT code's match a calculation with all the electrons."}, "notes": ["Sites are numbered by element in the order of the structure's list, and are given only where an element's atoms differ by 0.05 e or more.", "A Bader charge is not an oxidation state: in a salt it's usually smaller, and in an alloy it also counts how the atoms share the space.", "Our own script averages the atoms' charges, and gives any maximum of the density on a bond between two like atoms of a non-metal or metalloid to those atoms.", "Electrons between the atoms, as in an electride, count as an atom's unless the density has a maximum there.", "The remaining notes are on the crystal's structure and ground state.", "r²SCAN puts Eu's filled 4f levels too high, which narrows the gap of a compound of divalent Eu or closes it, and its volume can be 5% too small. r²SCAN puts the magnetic metals Cr, Fe and Co too low in energy beside many of their compounds, so one that has been made can seem unstable, most of all where that element is among its competing phases.", "r²SCAN can give a metal moments that are too large, or that the real one lacks, and can choose the wrong order."], "caution": "The crystal's structure or ground state is in some doubt; see the notes after the results.", "values": {"mean_charges_e": {"Eu": 1.22, "Co": -0.53, "In": -0.17}, "charges_of_unlike_sites_e": {"Eu1": 1.15, "Eu2": 1.25, "In1": 0.01, "In2": -0.19, "In3": -0.1, "In4": -0.14, "In5": -0.31}, "mean_basin_volumes_Å3": {"Eu": 21.9, "Co": 15.4, "In": 25.3}}, "structure": {"cell": {"a": 14.743, "c": 4.378}, "sites": [["Eu", "2a", 0, 0, 0], ["Eu", "4g", 0.1757, 0.6757, 0], ["Co", "4g", 0.379, 0.879, 0], ["In", "2d", 0, 0.5, 0], ["In", "4h", 0.2963, 0.7963, 0.5], ["In", "8i", 0.07, 0.2108, 0], ["In", "8j", 0.0023, 0.3484, 0.5], ["In", "8j", 0.0817, 0.845, 0.5]], "relaxed_in": "r²SCAN", "starting_structure": "a measured one from the Crystallography Open Database"}, "ground_state": {"method": "r²SCAN", "program": "our DFT code", "energy_above_hull_meV_per_atom": 3, "magnetic_order": "antiferromagnetic", "kind_of_order_is_decided_in_this_method": false}, "notes_on_the_results": {"notes": ["The remaining notes are on the crystal's structure and ground state.", "The magnetic order is undecided, since the lowest states are too close to rank with confidence."]}, "run_times": {"this_property": ["Our DFT code, r²SCAN single point with Bader charges (80 atoms, 54 k-points, spin-polarised): 52 min on 16 vCPUs (Intel Xeon)."]}}